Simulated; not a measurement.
{"formula": "LiCoO2", "space_group": "R-3m", "property": "the optical frequencies, with the atoms that move in each", "method": {"name": "lattice dynamics at Γ, starting from the crystal as relaxed in LAK", "program": "VASP 6.6.1", "run_in": "LAK", "as_run": ["VASP calculated the vibrations at Γ from displacements in LAK, for the relaxed crystal."], "in_general": "The harmonic frequencies at the zone centre of the primitive cell are calculated in the ground state's own method and magnetic order, for a metal or an insulator. They leave out the longitudinal shift, anharmonicity and the rest of the zone, so they can't show that a crystal is stable. Against 15 or more crystals' measurements, r²SCAN's and HSE06's highest frequency was typically 2 or 3% off, more if soft. Our DFT code gives the force constants, or VASP the forces on displaced atoms, from which our own scripts take them. The scripts impose the crystal's symmetry and the acoustic sum rule, and find the modes."}, "notes": ["VASP calculated the vibrations at Γ from displacements in LAK, for the relaxed crystal."], "values": {"lowest_optical_vibration_at_Γ_in_cm⁻¹": 242, "highest_vibration_at_Γ_without_the_longitudinal_shift_in_cm⁻¹": 600}, "structure": {"cell": {"a": 2.842, "c": 14.102}, "sites": [["Li", "3a", 0, 0, 0], ["Co", "3b", 0, 0, 0.5], ["O", "6c", 0, 0, 0.24]], "relaxed_in": "LAK", "starting_structure": "a measured one from the Crystallography Open Database"}, "notes_on_the_results": {"notes": ["Optical vibrations at Γ in cm⁻¹, each with the element that has the largest share of its kinetic energy: 242 (×2, 93% Li), 410 (85% Li), 489 (×2, 100% O), 542 (×2, 66% O), 595 (53% O), 600 (100% O). In a polar crystal these are the transverse frequencies.", "Each element's frequency in cm⁻¹, if one of its atoms moved in every primitive cell, all in step, with the other atoms held, as a root mean square over sites and directions: Li 305, Co 341 and O 490. That leaves out the forces between an atom and its own copies, the nearest 2.8 Å away, so an atom that moved alone could be far faster. The root mean square of all the frequencies at Γ, with the three acoustic ones as zero, is 415 cm⁻¹."]}, "run_times": {"this_calculation": ["VASP, LAK forces in one displaced cell for Γ phonons, 6 runs (4 atoms, 500 k-points): 32 to 57 s each on 16 vCPUs (AMD EPYC), summing to 4.3 min."]}}